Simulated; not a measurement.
{"formula": "Mg5Pd4In", "space_group": "P4/mmm", "property": "plasma frequency and Fermi velocity", "method": {"name": "r²SCAN", "program": "The DFT code and BoltzTraP2 26.3.1", "known_error": "In our tests on 28 metals, its plasma frequencies missed the measured ones by 13% in the median and were mostly too high, most of all in the magnets Fe and FeSn, at 1.7 and 2.6 times the measured."}, "notes": ["BoltzTraP2 interpolated the bands from 768 irreducible k-points. The sums over the Fermi surface are at 300 K, without spin–orbit coupling. The plasma frequency is Drude's, unscreened. All electrons are taken to have one mean free path λ, which isn't calculated. Correlations that make electrons heavier are left out."], "structure": {"cell": {"a": 3.112, "c": 17.611}, "sites": [["Mg", "1a", 0, 0, 0], ["Mg", "2g", 0, 0, 0.1838], ["Mg", "2g", 0, 0, 0.3678], ["Pd", "2h", 0.5, 0.5, 0.0912], ["Pd", "2h", 0.5, 0.5, 0.2765], ["In", "1d", 0.5, 0.5, 0.5]], "relaxed_in": "r²SCAN", "starting_structure": "a calculated one from the Alexandria database"}, "values": {"plasma_frequency_eV": 6.32, "rms_fermi_velocity_1e5_m_per_s": 8.52, "resistivity_times_mean_free_path_1e-16_ohm_m2": 11.9, "lowest_plasma_frequency_eV": 6.23, "highest_plasma_frequency_eV": 6.48, "resistivity_times_mean_free_path_along_best_axis_1e-16_ohm_m2": 11.3, "resistivity_times_mean_free_path_along_worst_axis_1e-16_ohm_m2": 13.4}, "ground_state": {"method": "r²SCAN", "program": "dft", "energy_above_hull_meV_per_atom": 0, "magnetic_order": "none"}, "notes_on_the_results": {"notes": ["The plasma frequency is 6.23 eV in the ab plane and 6.48 along c, with a root mean square of 6.32. On their own k-mesh, these sums have 0.36 states per eV and atom at the Fermi level.", "The resistivity times λ is 11.3 × 10⁻¹⁶ Ω m² in the ab plane and 13.4 along c, with a harmonic mean of 11.9."]}, "run_times": {"this_property": ["r²SCAN single point with band energies (10 atoms, 324 k-points, bands at 63 k-points): 16 s on 4 vCPUs (AMD EPYC).", "r²SCAN single point with band energies, 6 runs (10 atoms, 324 k-points): from 8 s (bands at 144 k-points) to 19 s (bands at 768 k-points) on 16 vCPUs (AMD EPYC), summing to 90 s.", "BoltzTraP2, band interpolation and Boltzmann transport, 4 runs (10 atoms, 8 bands): from 14 s (144 irreducible k-points) to 21 s (63 irreducible k-points) on 4 vCPUs (AMD EPYC), summing to 71 s.", "Together these used 30 vCPU-minutes."]}}